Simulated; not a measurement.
{"formula": "GeSi3", "space_group": "P-4m2", "property": "a dopant's or impurity's charge states, levels and formation energy", "of": {"defect": "Er on Si's site", "site": ["Si", "2g", 0, 0.5, 0.2549]}, "series": ["Guests on Si's site in GeSi3 (P-4m2)", "Er on Si's site in different crystals"], "results": {"r²SCAN": {"method": {"name": "r²SCAN supercell at one k-point, searched from several starting structures in PBEsol, corrected for its size, and set against HSE06's band edges, with the energies of the states that are stable or nearly so from a larger supercell of 96 atoms at four k-points, with the 4f electrons of Er held in the core, as many as Er³⁺ has", "program": "VASP 6.6.1 for the supercells and the alignment of the band edges, and our DFT code for the host's permittivities, gap in HSE06 and competing phases, with our own scripts for the search, the relaxations and the size correction", "known_error": "As it's run here, 23 levels of single acceptors were 0.20 eV from measured ones on average, or 48% of their mean depth, and mostly too deep. It gave no value for 1 more, which may be the harder ones. For impurities of all sorts it missed our pass mark in Ge, since it lacked over a fifth of the levels and it often mistook the change from one guest to another: 29 levels were 24% of the gap off on average, and mostly too high. The tests of the method as it's run here weren't blind: the calculation, and our rules for which values count, were refined after results on those cases had been seen, though nothing was fitted to them. With earlier builds and no larger supercell, a blind test missed our pass mark on 15 acceptors, whose depths were 0.20 eV from measured ones on average (75% of the mean depth), and mostly too large. Any level at which the 4f shell of Er gains or loses an electron is missing, and so is any charge that needs one. Formation energies were checked only for 8 interstitial 3d metals in Si, and were 0.43 eV (16%) from measured ones on average, and mostly too low.", "formation_energies": "They are VASP's, all raised by 0.02 eV, which is our DFT code's difference from it on single points at a charge of −1, each with its own elements. That is because VASP's PAW files here are lighter."}, "values": {"host_band_gap_in_HSE06_eV": 0.92, "stable_charges": [1, 0, -1], "further_charges_may_be_stable": true, "transition_levels": [{"charges": "+1/0", "above_valence_band_eV": 0.29, "below_conduction_band_eV": 0.63}, {"charges": "0/-1", "above_valence_band_eV": 0.45, "below_conduction_band_eV": 0.48}], "formation_energy_with_fermi_level_at_valence_band_top_eV": {"+1": 1.91, "0": 2.21, "-1": 2.65}, "formation_energy_with_fermi_level_in_mid_gap_eV": null, "growth_for_these_energies": {"chemical_potentials_from_elements_at_0_K_eV": {"Er": 0.0, "Si": 0.0}}, "unpaired_electrons_outside_4f_shells": {"+1": 0, "0": 1, "-1": 0}, "capture_of_a_carrier": {"check_of_the_relaxation_energy": {"method": "r²SCAN in VASP, on its own structures, corrected for each cell's size", "in_96_atoms_with_four_k_points_eV": 0.28, "note": "If the defect's level is nearly degenerate, those four can hide a real Jahn–Teller distortion, and that cell's value may itself be too low."}, "doubt": "In r²SCAN a larger supercell with four k-points makes the relaxation energy 49% lower. If the defect's level is nearly degenerate, those four can hide a real Jahn–Teller distortion, and that cell's value may itself be too low. Neither cell's value is known to be right. This capture's own is the first cell's, so it and the distance, Huang–Rhys factor, barrier and emission that go with it can't be trusted. The zero-phonon line doesn't depend on it.", "charge_before": 0, "captures": "electron", "zero_phonon_line_eV": 0.48, "mean_phonon_energy_meV": null, "huang_rhys_factor": null, "classical_barrier_to_nonradiative_capture_eV": null, "emission_peak_if_radiative_eV": null, "emission_width_at_300_K_eV": null}}, "bader_charges": {"method": "Bader's partition of r²SCAN's density in our DFT code, on VASP's structures and spins, in units of e. They are usually much smaller than formal charges.", "doubt": "For this defect, or for many in silicon, our DFT code warned of the partition, or left some electrons in basins without a nucleus. So all these charges may be far off.", "by_the_cell's_charge": {"+1": {"guest": 1.51, "atom_that_it_replaces": 0.18, "nearest_neighbours": [{"element": "Ge", "count": 2, "mean_charge": -0.83, "in_the_perfect_crystal": -0.38}, {"element": "Si", "count": 2, "mean_charge": -0.05, "in_the_perfect_crystal": 0.05}]}, "0": {"guest": 1.48, "atom_that_it_replaces": 0.18, "nearest_neighbours": [{"element": "Ge", "count": 1, "mean_charge": -0.66, "in_the_perfect_crystal": -0.38}, {"element": "Si", "count": 5, "mean_charge": -0.16, "in_the_perfect_crystal": 0.12}]}, "−1": {"guest": 1.61, "atom_that_it_replaces": 0.18, "nearest_neighbours": [{"element": "Ge", "count": 2, "mean_charge": -0.49, "in_the_perfect_crystal": -0.38}, {"element": "Si", "count": 5, "mean_charge": -0.14, "in_the_perfect_crystal": 0.12}]}}}, "second_code": {"method": "Our DFT code repeated the stable states in r²SCAN as single points on VASP's structures and spins, with its own PAW files and its own energies of the elements. It then searched each for a lower electronic state, with the spin free and the atoms held. The structures, the band edges, any change in a larger supercell and any hydrogen-like estimate are taken from the first calculation, so those aren't checked.", "levels_above_valence_band": {"(+1/0)": {"VASP_eV": 0.29, "dft_eV": 0.32, "difference_as_percent_of_the_gap": 3.1}, "(0/−1)": {"VASP_eV": 0.45, "dft_eV": 0.42, "difference_as_percent_of_the_gap": -2.4}}, "search_by_charge": {"+1": "It found no state more than 0.05 eV lower.", "0": "It found no state more than 0.05 eV lower.", "−1": "It found no state more than 0.05 eV lower."}}, "g0w0": {"method": "Our DFT code ran G₀W₀ from r²SCAN, without spin–orbit coupling, on the host's own cell, with a k-mesh of 4×4×3, and on the defect's closed shells, with the supercell's 48 sites and one k-point. A closed shell's quasiparticle gives the level with the atoms held, and our own code corrects that for the cell's size, taking its charge as a point. VASP's energy of the relaxation that follows is added where an electron leaves, and subtracted where one arrives. A level that takes several electrons at once is the mean of its steps. These levels weren't converged in the cell's size or checked against measurements, and a d or f level can depend strongly on the functional from which G₀W₀ starts.", "host's_gap_eV": 1.05, "levels": {"(+1/0)": {"r²SCAN's_level_as_percent_of_HSE06's_gap": 32, "G₀W₀'s_level_above_its_valence_band_eV": 0.32, "as_percent_of_its_gap": 31, "steps": [{"from_charge": 1, "to_charge": 0, "G₀W₀'s_level_with_the_atoms_held_eV": 0.7, "r²SCAN's_relaxation_energy_eV": 0.1, "change_in_a_larger_supercell_eV": -0.28}]}, "(0/−1)": {"r²SCAN's_level_as_percent_of_HSE06's_gap": 48, "G₀W₀'s_level_above_its_valence_band_eV": 0.48, "as_percent_of_its_gap": 46, "steps": [{"from_charge": -1, "to_charge": 0, "G₀W₀'s_level_with_the_atoms_held_eV": 0.36, "r²SCAN's_relaxation_energy_eV": 0.06, "change_in_a_larger_supercell_eV": 0.07}]}}}}, "HSE06": {"method": {"name": "HSE06 supercell at one k-point, with the atoms relaxed from where r²SCAN left them after a search in PBEsol, and corrected for its size, with r²SCAN's changes of energy in a larger supercell of 96 atoms at four k-points, with the 4f electrons of Er held in the core, as many as Er³⁺ has", "program": "Our DFT code, after the semilocal runs in VASP 6.6.1, with our own scripts for the search, the relaxations and the size correction", "known_error": "As it's run here, 22 levels of single acceptors were 0.12 eV from measured ones on average, or 29% of their mean depth. It gave no value for 2 more, which may be the harder ones. For impurities of all sorts it missed our pass mark in Ge, since it lacked over a fifth of the levels and it often mistook the change from one guest to another: 30 levels were 24% of the gap off on average, and mostly too high. The tests of the method as it's run here weren't blind: the calculation, and our rules for which values count, were refined after results on those cases had been seen, though nothing was fitted to them. Any level at which the 4f shell of Er gains or loses an electron is missing, and so is any charge that needs one."}, "values": {"host_band_gap_eV": 0.91, "stable_charges": [1, 0, -1], "further_charges_may_be_stable": true, "transition_levels": [{"charges": "+1/0", "above_valence_band_eV": 0.26, "below_conduction_band_eV": 0.65}, {"charges": "0/-1", "above_valence_band_eV": 0.26, "below_conduction_band_eV": 0.65}], "capture_of_a_carrier": {"check_of_the_relaxation_energy": {"method": "r²SCAN in VASP, on its own structures, corrected for each cell's size", "in_the_first_supercell_at_one_k_point_eV": 0.55, "in_96_atoms_with_four_k_points_eV": 0.28, "note": "If the defect's level is nearly degenerate, those four can hide a real Jahn–Teller distortion, and that cell's value may itself be too low."}, "doubt": "In r²SCAN a larger supercell with four k-points makes the relaxation energy 49% lower. If the defect's level is nearly degenerate, those four can hide a real Jahn–Teller distortion, and that cell's value may itself be too low. Neither cell's value is known to be right. This capture's own is the first cell's, so it and the distance, Huang–Rhys factor, barrier and emission that go with it can't be trusted. The zero-phonon line doesn't depend on it.", "charge_before": 0, "captures": "electron", "zero_phonon_line_eV": 0.65, "relaxation_energy_eV": 0.64, "mean_phonon_energy_meV": null, "huang_rhys_factor": null, "classical_barrier_to_nonradiative_capture_eV": null, "emission_peak_if_radiative_eV": null, "emission_width_at_300_K_eV": null}}}, "DD-RSH-CAM": {"method": {"name": "DD-RSH-CAM supercell at one k-point, with the atoms relaxed from where r²SCAN left them after a search in PBEsol, and corrected for its size, with r²SCAN's changes of energy in a larger supercell of 96 atoms at four k-points, with the 4f electrons of Er held in the core, as many as Er³⁺ has", "program": "Our DFT code, after the semilocal runs in VASP 6.6.1, with our own scripts for the search, the relaxations and the size correction", "known_error": "As it's run here, 20 levels of single acceptors were 0.53 eV from measured ones on average, or 122% of their mean depth, and mostly too deep. We count that as a miss. It gave no value for 4 more, which may be the harder ones. For impurities of all sorts it missed our pass mark in Ge, since it lacked over a fifth of the levels and it often mistook the change from one guest to another: 30 levels were 23% of the gap off on average, and mostly too high. The tests of the method as it's run here weren't blind: the calculation, and our rules for which values count, were refined after results on those cases had been seen, though nothing was fitted to them. Any level at which the 4f shell of Er gains or loses an electron is missing, and so is any charge that needs one."}, "values": {"host_band_gap_eV": 0.86, "stable_charges": [1, 0, -1], "further_charges_may_be_stable": true, "transition_levels": [{"charges": "+1/0", "above_valence_band_eV": 0.24, "below_conduction_band_eV": 0.63}, {"charges": "0/-1", "above_valence_band_eV": 0.25, "below_conduction_band_eV": 0.62}], "capture_of_a_carrier": {"check_of_the_relaxation_energy": {"method": "r²SCAN in VASP, on its own structures, corrected for each cell's size", "in_the_first_supercell_at_one_k_point_eV": 0.55, "in_96_atoms_with_four_k_points_eV": 0.28, "note": "If the defect's level is nearly degenerate, those four can hide a real Jahn–Teller distortion, and that cell's value may itself be too low."}, "doubt": "In r²SCAN a larger supercell with four k-points makes the relaxation energy 49% lower. If the defect's level is nearly degenerate, those four can hide a real Jahn–Teller distortion, and that cell's value may itself be too low. Neither cell's value is known to be right. This capture's own is the first cell's, so it and the distance, Huang–Rhys factor, barrier and emission that go with it can't be trusted. The zero-phonon line doesn't depend on it.", "charge_before": 0, "captures": "electron", "zero_phonon_line_eV": 0.62, "relaxation_energy_eV": 0.64, "mean_phonon_energy_meV": null, "huang_rhys_factor": null, "classical_barrier_to_nonradiative_capture_eV": null, "emission_peak_if_radiative_eV": null, "emission_width_at_300_K_eV": null}}}}, "explaining_quantities": {"about": "These are for the first supercell, and the charges that came out stable, except those whose energy is only an estimate. Each functional relaxes from the last one's structure, and stops once it's predicted to gain under 8 meV more (16 in r²SCAN, after its first step), so distances may be a few hundredths of an Å off its own minimum, or still the last one's. One k-point can split bonds that should be equal, by as much as 6% for a soft centre in a narrow gap, and so a splitting of that size doesn't show a real distortion. A guest's move off its site may be false too. Orbitals are Kohn–Sham ones at the supercell's one k-point, which misses the band edges, and count from that functional's own valence-band top with no correction for the cell's charge, so they aren't transition levels. The nearest atoms needn't all be bonded.", "host_band_edges_on_r²SCAN's_structure_with_the_mean_potentials_aligned": {"r²SCAN": {"valence_band_top_eV": 0.0, "conduction_band_bottom_eV": 0.57}, "HSE06": {"valence_band_top_eV": -0.23, "conduction_band_bottom_eV": 0.69}}, "host_static_permittivity_in_r²SCAN_principal_values": [12.4, 12.4, 12.4], "r²SCAN": {"moments_and_shares": "within VASP's atomic spheres", "nearest_atoms_of_the_replaced_atom_Å": {"Si": [2.36, 2.36], "Ge": [2.39, 2.39]}, "by_charge": {"+1": {"nearest_atoms_Å": {"Ge": [2.65, 2.67], "Si": [2.86, 2.87]}, "guest_off_its_site_Å": 0.9, "largest_move_of_a_host_atom_Å": 0.71, "the_cell's_moment_μB": 0, "highest_filled_orbital": {"eV": -0.43, "percent_on_the_guest": 25}, "lowest_empty_orbital": {"percent_on_the_guest": 24}}, "0": {"nearest_atoms_Å": {"Si": [2.63, 2.66, 2.84, 2.87, 2.95, 3.25], "Ge": [2.67]}, "guest_off_its_site_Å": 1.46, "largest_move_of_a_host_atom_Å": 0.48, "the_cell's_moment_μB": 1, "moment_on_the_guest_μB": 0.05, "highest_filled_orbital": {"eV": 0.3, "percent_on_the_guest": 11}, "lowest_empty_orbital": {"eV": 0.56, "percent_on_the_guest": 13}}, "-1": {"nearest_atoms_Å": {"Si": [2.78, 2.78, 3.16, 3.32, 3.38], "Ge": [2.79, 2.92]}, "guest_off_its_site_Å": 0.89, "largest_move_of_a_host_atom_Å": 1.41, "the_cell's_moment_μB": 0, "highest_filled_orbital": {"eV": -0.04, "percent_on_the_guest": 13}, "lowest_empty_orbital": {"eV": 0.96, "percent_on_the_guest": 33}}}}, "HSE06": {"moments_and_shares": "Hirshfeld's and Voronoi's, in our DFT code", "nearest_atoms_of_the_replaced_atom_Å": {"Si": [2.36, 2.36], "Ge": [2.39, 2.39]}, "by_charge": {"+1": {"nearest_atoms_Å": {"Ge": [2.69, 2.69], "Si": [2.84, 2.85]}, "guest_off_its_site_Å": 0.9, "largest_move_of_a_host_atom_Å": 0.73, "the_cell's_moment_μB": 0, "highest_filled_orbital": {"eV": -0.43, "percent_on_the_guest": 12}, "lowest_empty_orbital": {"eV": 0.88, "percent_on_the_guest": 7}}, "0": {"nearest_atoms_Å": {"Si": [2.64, 2.67, 2.86, 2.88, 2.97, 3.26], "Ge": [2.69, 3.29]}, "guest_off_its_site_Å": 1.45, "largest_move_of_a_host_atom_Å": 0.47, "the_cell's_moment_μB": 1, "moment_on_the_guest_μB": 0.06, "highest_filled_orbital": {"eV": 0.29, "percent_on_the_guest": 5}, "lowest_empty_orbital": {"eV": 0.84, "percent_on_the_guest": 6}}, "-1": {"nearest_atoms_Å": {"Si": [2.8, 2.8, 3.17, 3.3, 3.37], "Ge": [2.82, 2.91]}, "guest_off_its_site_Å": 0.91, "largest_move_of_a_host_atom_Å": 1.41, "the_cell's_moment_μB": 0, "highest_filled_orbital": {"eV": -0.01, "percent_on_the_guest": 5}, "lowest_empty_orbital": {"eV": 1.34, "percent_on_the_guest": 12}}}}, "DD-RSH-CAM": {"moments_and_shares": "Hirshfeld's and Voronoi's, in our DFT code", "nearest_atoms_of_the_replaced_atom_Å": {"Si": [2.36, 2.36], "Ge": [2.39, 2.39]}, "by_charge": {"+1": {"nearest_atoms_Å": {"Ge": [2.69, 2.7], "Si": [2.86, 2.87, 3.34, 3.36]}, "guest_off_its_site_Å": 0.93, "largest_move_of_a_host_atom_Å": 0.75, "the_cell's_moment_μB": 0, "highest_filled_orbital": {"eV": -0.42, "percent_on_the_guest": 12}, "lowest_empty_orbital": {"eV": 0.91, "percent_on_the_guest": 6}}, "0": {"nearest_atoms_Å": {"Si": [2.64, 2.67, 2.86, 2.88, 2.96, 3.26], "Ge": [2.7, 3.3]}, "guest_off_its_site_Å": 1.45, "largest_move_of_a_host_atom_Å": 0.5, "the_cell's_moment_μB": 1, "moment_on_the_guest_μB": 0.07, "highest_filled_orbital": {"eV": 0.29, "percent_on_the_guest": 5}, "lowest_empty_orbital": {"eV": 0.85, "percent_on_the_guest": 6}}, "-1": {"nearest_atoms_Å": {"Si": [2.8, 2.8, 3.15, 3.29, 3.37], "Ge": [2.83, 2.91]}, "guest_off_its_site_Å": 0.93, "largest_move_of_a_host_atom_Å": 1.43, "the_cell's_moment_μB": 0, "highest_filled_orbital": {"eV": -0.04, "percent_on_the_guest": 5}, "lowest_empty_orbital": {"eV": 1.26, "percent_on_the_guest": 13}}}}}, "structure": {"host": {"relaxed_in": "r²SCAN", "relaxed_by": "our DFT code", "cell": {"a": 3.886, "c": 5.493}, "sites": [["Ge", "1a", 0, 0, 0], ["Si", "1c", 0.5, 0.5, 0.5], ["Si", "2g", 0, 0.5, 0.2549]], "starting_structure": "an ordered model of a disordered alloy, made by putting other elements into a structure from the Materials Project or the Crystallography Open Database and relaxing it with the learned potential PET-OMat"}, "defect_in_r²SCAN": {"supercell_vectors_Å": [[-3.886, -7.771, -5.493], [3.886, -7.771, 5.493], [-7.771, 3.886, 5.493]], "the_16_nearest_atoms_from_the_guest_by_charge_Å": {"+1": [["Ge", 0.05, 2.56, -0.69], ["Ge", 0.04, -2.56, -0.77], ["Si", -1.86, 0.03, 2.17], ["Si", 1.93, 0.04, 2.13], ["Si", -1.96, -1.93, -1.9], ["Si", -1.94, 2.03, -1.88], ["Si", 2.03, -1.94, -1.92], ["Si", 2.02, 2.03, -1.92], ["Si", -1.87, 0.05, -3.21], ["Si", 1.93, 0.05, -3.23], ["Si", -3.86, 0.03, 0.93], ["Si", 3.94, 0.03, 0.94], ["Si", 0.02, -3.98, 1.03], ["Si", -0.01, 4.08, 1.02], ["Ge", -3.87, -1.91, -0.46], ["Ge", -3.88, 1.99, -0.45]], "0": [["Si", -2.14, -1.42, 0.57], ["Si", 2.25, -1.29, 0.61], ["Ge", 0.11, 0.84, -2.53], ["Si", -2.01, 0.64, 1.9], ["Si", 0.11, 2.73, -0.86], ["Si", 2.14, 0.72, 1.9], ["Si", -1.89, 2.6, 0.49], ["Ge", 0.07, 0.73, 3.21], ["Ge", 0.01, -2.72, -2.01], ["Si", 2.03, 2.67, 0.55], ["Si", -3.97, -1.22, -0.82], ["Si", -1.92, 0.75, -3.7], ["Si", 2.05, -3.18, 1.92], ["Si", -1.96, -3.26, 1.93], ["Si", 4.04, -1.19, -0.82], ["Si", 2.1, 0.79, -3.75]], "-1": [["Si", 1.98, 0.81, 1.78], ["Si", -2.01, 0.79, 1.75], ["Ge", -0.02, 2.6, -1.03], ["Ge", -0.02, -2.27, -1.83], ["Si", -0.01, -3.12, 0.46], ["Si", 2.0, -1.06, -2.42], ["Si", -2.04, -1.14, -2.44], ["Si", 1.98, -1.12, 3.11], ["Si", -2.0, -1.12, 3.12], ["Si", 3.9, 0.82, 0.46], ["Si", 1.95, -3.05, 1.76], ["Si", -3.93, 0.8, 0.42], ["Si", -1.96, -3.08, 1.79], ["Si", 1.91, 2.79, -2.42], ["Si", -1.94, 2.77, -2.43], ["Ge", 3.91, -1.12, -0.95]]}}}, "notes": {"on all the methods": ["Charges from +1 to −1 were calculated, in a supercell of 48 atoms whose images lie 10.3 Å apart. There, at one mean-value k-point, away from Γ, VASP relaxed 67 defect structures with PBEsol, and then, with r²SCAN, the best at each charge that the defect held. A relaxation stops, often at its first step in the second functional, once it is predicted to gain under 4 meV more in the first or 8 meV in the second (16 after its first step), and that gain is counted. One that runs out of steps may have up to 50 meV left. The size correction (after Kumagai and Oba) uses a static permittivity of 12.4. Of the structures in PBEsol, 36 began from random distortions on the reported site, at charges of +1, 0 and −1. Where PBEsol left other forms near the best there, the lowest few were relaxed in r²SCAN too. Next, two in PBEsol began from the best structure of a nearby charge. Of the forms from PBEsol, the best with the guest on its site was also relaxed in r²SCAN, however high it lay, at −1. That stage lowered the first supercell's own state by 0.08 eV at +1 and 0.27 eV at −1. Since the first supercell's size can decide between close structures, seven more of them, at charges of +1, 0 and −1, were relaxed in r²SCAN in a larger one too. No clearly lower state came of that. Each of two sites of Si had its own search through the charges. The numbers here are for the site Si2, on which the defect costs least in r²SCAN, to within 0.05 eV, at a charge of 0.", "The levels on the other site are only for information, and are from r²SCAN's energies in the first supercell, counted from HSE06's valence-band top. On Si1 it costs 0.19 eV more in mid-gap, and has (+1/0) at 0.55 eV; (0/−1) at 0.73 eV.", "Only the nearest neighbours are listed, so longer bonds may be left out.", "An element's sites are numbered in the order in which the structure lists them.", "Every value leaves out spin–orbit coupling, which in r²SCAN narrows the host's gap by 0.04 eV (7%).", "The host was relaxed with its symmetry kept. On a coarser k-mesh that both codes took, VASP's gap with the supercell's PAW files differs from our DFT code's in HSE06 by +0.010 eV (+1.1%), and in DD-RSH-CAM by +0.031 eV (+3.5%).", "DD-RSH-CAM's share of exact exchange comes from the electronic permittivity in r²SCAN, and wasn't made self-consistent. Fitted to the screening in the random-phase approximation on r²SCAN's bands, its inverse range is 1.23 Å⁻¹.", "The search can still miss a lower structure. In 91 settled defects of a random sample, twelve further random starting structures at each charge that they held lowered the least energy at some Fermi level by over 0.1 eV in 11, in r²SCAN's first supercell. The median of those falls was 0.4 eV (17% of the gap), and the largest 1.9 eV. Counting unstable charges too, 27 of 424 states fell by over 0.1 eV. This record's values include no such further random structures.", "At a charge of +1 and −1, the search's last stage replaced its earlier state, for a gain of under 0.5 eV. That earlier state could still be the lower in a larger supercell or a hybrid.", "To scale any error here, 0.1 eV is 11% of this crystal's gap in HSE06. The tests and other runs of ours that the methods' notes cite mostly used earlier builds of the programs."], "on r²SCAN": ["Aligned by the mean electrostatic potential, HSE06's valence-band top lies 0.23 eV below r²SCAN's, and its conduction-band bottom 0.12 eV above r²SCAN's, whose gap is 0.57 eV with the supercell's settings. Unless it is said below, a deep level stays put while those edges move, so its depth changes by that edge's shift.", "With r²SCAN, VASP also relaxed the states that are stable or nearly so in a larger supercell, of 96 atoms whose images lie 13.5 Å apart, and corrected them likewise. That changed their energies by +0.44 eV at +1, +0.16 eV at 0 and +0.23 eV at −1. In that cell they and the perfect crystal were last relaxed with four k-points in place of one, which by itself changed their energies by up to 0.05 eV. The results include those changes, while the structures and the relaxation that follows a capture are the first cell's. Any other charge takes the change of the nearest one that was repeated. Counting from the valence-band top, the first cell alone gave (+1/−1) at 0.48 eV. A still larger cell might move (+1/0) and the formation energy by up to as much again, either way.", "At a charge of −1, it has 5 Si at 2.78 to 3.38 Å and 2 Ge at 2.79 to 2.92 Å, where Si had 2 Si at 2.36 Å and 2 Ge at 2.39 Å, and lies 0.9 Å off the site, and one Ge atom has moved 1.4 Å away from the defect's site. At a charge of 0, with one unpaired electron and 50% of the atoms' spin on two Ge and one Er, it has 5 Si at 2.63 to 2.95 Å and 1 Ge at 2.67 Å, where Si had 2 Si at 2.36 Å and 2 Ge at 2.39 Å (of which 1 Ge is now 3.38 Å away), and lies 1.5 Å off the site. At a charge of +1, it has 2 Ge at 2.66 Å and 2 Si at 2.87 Å, where Si had 2 Si at 2.36 Å and 2 Ge at 2.39 Å, and lies 0.9 Å off the site, and 2 Ge atoms have moved 0.6 to 0.7 Å away from the defect's site.", "At a charge of 0 the defect can capture an electron from the conduction-band bottom, which frees 0.48 eV. The atoms then move, by 19.5 amu^½ Å in mass-weighted distance, and give 0.55 eV to phonons. Of that relaxation, 0.07 eV is the correction for the cell's size, mostly for the ions' polarisation beyond it. The motion and its forces are only those within the cell. Any error in HSE06's gap passes into these energies. So this capture's relaxation probably includes a step from one well to another, which one pair of parabolas doesn't describe, and no phonon energy, Huang–Rhys factor, barrier or width is given. This isn't the light of a transition within Er's own d or f shells, which wasn't calculated. In our tests of an earlier version of this method in GaN, emission peaks were 0.15 to 0.9 eV too low, or 4 to 26% of its gap. In r²SCAN a larger supercell with four k-points makes the relaxation energy 49% lower. If the defect's level is nearly degenerate, those four can hide a real Jahn–Teller distortion, and that cell's value may itself be too low. Neither cell's value is known to be right. This capture's own is the first cell's, so it and the distance, Huang–Rhys factor, barrier and emission that go with it can't be trusted. The zero-phonon line doesn't depend on it.", "The 4f electrons of Er are held in the core, so any band edge, level or trapping that they would bring is left out. The search stops at a charge of −1, though the defect may have room for more electrons. So a level may be missing, and the formation energy too high where the Fermi level is high.", "These numbers aren't settled, and are only for information. In mid-gap the formation energy came out at 2.19 eV.", "The charge 0 is stable by only 0.08 eV, which is within this method's error, so it may not be stable at all.", "The formation energies count from the elements at 0 K, and not from a real growth, since a compound that limits that is held out so that predictions can be checked on it. So they don't tell how readily the defect forms, and may be below zero."], "on HSE06": ["Our DFT code then relaxed the perfect cell and three of the defect's structures in HSE06, on the same lattice. The perfect cell's atoms hardly moved. The valence-band top and the gap of 0.91 eV are HSE06's by our DFT code for the crystal's own cell, whose atoms were relaxed likewise, but on a k-mesh and with its symmetry kept. That narrowed the gap by 0.01 eV.", "At each structure's end our DFT code searched for a lower electronic state, with the net spin free. The atoms were held in that search, so it can miss a state that is lower only once they have moved. For the states that count it found none more than 0.03 eV lower.", "With r²SCAN, VASP also relaxed the states that are stable or nearly so in a larger supercell, of 96 atoms whose images lie 13.5 Å apart, and corrected them likewise. That changed their energies by +0.44 eV at +1, +0.16 eV at 0 and +0.23 eV at −1. In that cell they and the perfect crystal were last relaxed with four k-points in place of one, which by itself changed their energies by up to 0.05 eV. HSE06 wasn't run in that cell, and its energies at those charges are given the same changes. A still larger cell might move a level by up to as much again, either way. Any other charge takes the change of the nearest one that was repeated.", "As the Fermi level rises through the gap, the defect's charge goes from +1 to 0, then −1. (+1/0) lies 0.26 eV above the valence-band top and 0.65 eV below the conduction-band bottom. (0/−1) lies 0.26 eV above the valence-band top and 0.65 eV below the conduction-band bottom.", "Counting from the valence-band top, the study from r²SCAN's energies, in HSE06's gap of 0.92 eV on r²SCAN's structure, has (+1/0) at 0.30 eV; (0/−1) at 0.45 eV.", "At a charge of −1, it has 5 Si at 2.80 to 3.37 Å and 2 Ge at 2.82 to 2.91 Å, where Si had 2 Si at 2.36 Å and 2 Ge at 2.39 Å, and lies 0.9 Å off the site, and one Ge atom has moved 1.4 Å away from the defect's site. At a charge of 0, with one unpaired electron and 32% of the atoms' spin on two Ge, it has 5 Si at 2.64 to 2.97 Å and 1 Ge at 2.69 Å, where Si had 2 Si at 2.36 Å and 2 Ge at 2.39 Å (of which 1 Ge is now 3.37 Å away), and lies 1.4 Å off the site. At a charge of +1, it has 2 Ge at 2.69 Å and 2 Si at 2.85 Å, where Si had 2 Si at 2.36 Å and 2 Ge at 2.39 Å, and lies 0.9 Å off the site, and 2 Ge atoms have moved 0.6 to 0.7 Å away from the defect's site.", "The defect's own relaxation in HSE06 gained 0.01 eV at +1, 0.01 eV at 0 and 0.01 eV at −1.", "At a charge of 0 the defect can capture an electron from the conduction-band bottom, which frees 0.65 eV. The atoms then move, by 19.6 amu^½ Å in mass-weighted distance, and give 0.64 eV to phonons. Of that relaxation, 0.06 eV is the correction for the cell's size, mostly for the ions' polarisation beyond it. The motion and its forces are only those within the cell. Any error in HSE06's gap passes into these energies. So this capture's relaxation probably includes a step from one well to another, which one pair of parabolas doesn't describe, and no phonon energy, Huang–Rhys factor, barrier or width is given. This isn't the light of a transition within Er's own d or f shells, which wasn't calculated. This hybrid's light, as it's calculated here, wasn't checked against measurement. In r²SCAN a larger supercell with four k-points makes the relaxation energy 49% lower. If the defect's level is nearly degenerate, those four can hide a real Jahn–Teller distortion, and that cell's value may itself be too low. Neither cell's value is known to be right. This capture's own is the first cell's, so it and the distance, Huang–Rhys factor, barrier and emission that go with it can't be trusted. The zero-phonon line doesn't depend on it.", "The 4f electrons of Er are held in the core, so any band edge, level or trapping that they would bring is left out. The search stops at a charge of −1, though the defect may have room for more electrons. So a level may be missing where the Fermi level is high.", "The charge 0 is stable by only 0.01 eV, which is within this method's error, so it may not be stable at all."], "on DD-RSH-CAM": ["Our DFT code then relaxed the perfect cell and three of the defect's structures in DD-RSH-CAM, on the same lattice. The perfect cell's atoms hardly moved. The valence-band top and the gap of 0.86 eV are DD-RSH-CAM's by our DFT code for the crystal's own cell, whose atoms were relaxed likewise, but on a k-mesh and with its symmetry kept. That narrowed the gap by 0.03 eV. DD-RSH-CAM's share of exact exchange falls from 100% at short range to 8% at long range, which is the inverse of the crystal's electronic permittivity, and is half way between at 0.4 Å.", "At each structure's end our DFT code searched for a lower electronic state, with the net spin free. The atoms were held in that search, so it can miss a state that is lower only once they have moved. For the states that count it found none more than 0.03 eV lower.", "With r²SCAN, VASP also relaxed the states that are stable or nearly so in a larger supercell, of 96 atoms whose images lie 13.5 Å apart, and corrected them likewise. That changed their energies by +0.44 eV at +1, +0.16 eV at 0 and +0.23 eV at −1. In that cell they and the perfect crystal were last relaxed with four k-points in place of one, which by itself changed their energies by up to 0.05 eV. DD-RSH-CAM wasn't run in that cell, and its energies at those charges are given the same changes. A still larger cell might move a level by up to as much again, either way. Any other charge takes the change of the nearest one that was repeated.", "As the Fermi level rises through the gap, the defect's charge goes from +1 to 0, then −1. (+1/0) lies 0.24 eV above the valence-band top and 0.63 eV below the conduction-band bottom. (0/−1) lies 0.25 eV above the valence-band top and 0.62 eV below the conduction-band bottom.", "Counting from the valence-band top, the study from r²SCAN's energies, in HSE06's gap of 0.9 eV, has (+1/0) at 0.30 eV; (0/−1) at 0.45 eV. That puts (+1/0) 0.63 eV and (0/−1) 0.48 eV below HSE06's conduction-band bottom.", "At a charge of −1, it has 5 Si at 2.80 to 3.37 Å and 2 Ge at 2.83 to 2.91 Å, where Si had 2 Si at 2.36 Å and 2 Ge at 2.39 Å, and lies 0.9 Å off the site, and one Ge atom has moved 1.4 Å away from the defect's site. At a charge of 0, with one unpaired electron and 37% of the atoms' spin on two Ge and one Er, it has 5 Si at 2.64 to 2.96 Å and 1 Ge at 2.70 Å, where Si had 2 Si at 2.36 Å and 2 Ge at 2.39 Å (of which 1 Ge is now 3.35 Å away), and lies 1.4 Å off the site. At a charge of +1, it has 2 Ge at 2.70 Å and 2 Si at 2.87 Å, where Si had 2 Si at 2.36 Å and 2 Ge at 2.39 Å, and lies 0.9 Å off the site, and 2 Ge atoms have moved 0.7 to 0.8 Å away from the defect's site.", "The defect's own relaxation in DD-RSH-CAM gained 0.03 eV at +1, 0.02 eV at 0 and 0.02 eV at −1.", "At a charge of 0 the defect can capture an electron from the conduction-band bottom, which frees 0.62 eV. The atoms then move, by 19.5 amu^½ Å in mass-weighted distance, and give 0.64 eV to phonons. Of that relaxation, 0.06 eV is the correction for the cell's size, mostly for the ions' polarisation beyond it. The motion and its forces are only those within the cell. Any error in DD-RSH-CAM's gap passes into these energies. So this capture's relaxation probably includes a step from one well to another, which one pair of parabolas doesn't describe, and no phonon energy, Huang–Rhys factor, barrier or width is given. This isn't the light of a transition within Er's own d or f shells, which wasn't calculated. This hybrid's light, as it's calculated here, wasn't checked against measurement. In r²SCAN a larger supercell with four k-points makes the relaxation energy 49% lower. If the defect's level is nearly degenerate, those four can hide a real Jahn–Teller distortion, and that cell's value may itself be too low. Neither cell's value is known to be right. This capture's own is the first cell's, so it and the distance, Huang–Rhys factor, barrier and emission that go with it can't be trusted. The zero-phonon line doesn't depend on it.", "The 4f electrons of Er are held in the core, so any band edge, level or trapping that they would bring is left out. The search stops at a charge of −1, though the defect may have room for more electrons. So a level may be missing where the Fermi level is high.", "The charge 0 is stable by only 0.01 eV, which is within this method's error, so it may not be stable at all."]}, "run_times": ["HSE06 single point, with a search for lower states, in our DFT code, 2 runs (48 atoms): 228 to 347 s each on 8 vCPUs (AMD EPYC, Intel Xeon).", "HSE06 relaxation, with a search for lower states, in our DFT code, 5 runs (48 atoms): 68 to 351 s each on 8 vCPUs (AMD EPYC, Intel Xeon).", "HSE06 band edges of the host in our DFT code, 2 runs (4 atoms): 8 to 23 s each on 16 vCPUs (AMD EPYC, Intel Xeon).", "HSE06 relaxation of the host's own cell in our DFT code (4 atoms): 11 s on 8 vCPUs (Intel Xeon).", "DD-RSH-CAM single point, with a search for lower states, in our DFT code, 2 runs (48 atoms): 133 to 217 s each on 8 vCPUs (AMD EPYC, Intel Xeon).", "DD-RSH-CAM relaxation, with a search for lower states, in our DFT code, 5 runs (48 atoms): 107 to 359 s each on 8 vCPUs (AMD EPYC, Intel Xeon).", "DD-RSH-CAM band edges of the host in our DFT code, 2 runs (4 atoms): 10 to 13 s each on 16 vCPUs (AMD EPYC).", "DD-RSH-CAM relaxation of the host's own cell in our DFT code (4 atoms): 11 s on 8 vCPUs (AMD EPYC).", "HSE06 single point of a reference in our DFT code, 2 runs (2 atoms): 9 to 21 s each on 8 vCPUs (AMD EPYC).", "r²SCAN single point, with a search for lower states, in our DFT code, 4 runs (48 atoms): 33 to 163 s each on 8 vCPUs (AMD EPYC, Intel Xeon).", "r²SCAN single point of a reference in our DFT code, 2 runs (2 atoms): 3 to 5 s each on 8 vCPUs (AMD EPYC).", "G₀W₀ of the host in our DFT code (4 atoms): 12 s on 16 vCPUs (Intel Xeon).", "G₀W₀ of a doped supercell in our DFT code, 2 runs (48 atoms): 43 to 193 s each on 16 vCPUs (Intel Xeon)."]}